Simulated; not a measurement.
{"material": "TiNi₂Ga on 4H-SiC(0001)", "family": "contacts to silicon carbide", "design": {"semiconductor": "4H-SiC", "face": "(0001)", "contact": "TiNi2Ga"}, "name": "TiNi₂Ga on 4H-SiC(0001)", "semiconductor": "4H-SiC", "semiconductor_face": "(0001)", "contact": "TiNi2Ga", "contact_structure": "relaxed from COD 1522461", "contact_space_group": "Fm-3m", "spin": "none, so any magnetic order is left out", "terminating_element": null, "segregated_element": null, "method": "Periodic cells of alternating semiconductor and contact, each with two interfaces and its own orientation of the contact, which takes the strain. The learned potential PET-MAD chose each cell's endings and arrangement. Our DFT code then relaxed all but the semiconductor's middle in r²SCAN (PAW, 480 eV). A barrier joins r²SCAN's Fermi level to the bulk's HSE06 band edges through the electrostatic potential in that middle, with spin–orbit coupling in the valence edge. It is the named face's, and the interface energy is the mean of that face's and the opposite one's. The interface energy is against the bulk semiconductor and the strained contact, whose strain energy is the learned potential's, at the chemical potentials given, which are in the middle of any range that is left free, and against the pure element for any added atoms. That with no reservoir has each cell at the potentials that favour it least, of those that the two crystals allow. A relaxation has settled once its forces are under 0.12 eV/Å and the next step promises under 0.03 eV, or once they are under 0.35 eV/Å and two steps have gained under 0.03 eV.", "check_against_measurements": {"summary": "This method failed its comparison with measurements on such contacts. Against 8 published barriers of cleanly laid or reacted contacts on bare 6H-SiC, it was 0.39 eV off (root mean square), and 0.18 eV too high on average. Seven more, on oxygen-covered 3C-SiC, were 0.71 eV too low. Over all 15, the difference between two contacts was 0.51 eV off, which is worse than the 0.41 eV of predicting none, and had the right sign in only 12 of 23 pairs that differ by 0.2 eV or more. Most compounds, and interface energies, are unchecked. The calculated gaps are 0.11 to 0.14 eV under the measured ones in Hara's thesis (Kyoto University). So these values are this method's, and aren't known to be a real contact's.", "properties": {}}, "notes": ["with one cell, the barrier is that of the arrangement found, and another search could give a different one", "on this polar face the barrier is rough, as the potential's slope in the semiconductor's middle is followed in a straight line to the face", "every interface is clean and at 0 K; the search lets the outer 3 to 4 Å of each crystal mix, which for a reactive metal can take up most or all of the contact, as that may be only 11 Å thick", "the search is short and can miss the lowest arrangement, and the barriers have no image lowering or band bending", "the k-mesh is shifted to leave out the zone's centre, so states at a band's very edge aren't sampled; a negative barrier means that the Fermi level lies in the band, and its size is rough", "VASP supplied the band edges' small steps from the k-mesh to the true extrema, and the spin–orbit shift", "the search could add or remove outer atoms, so the element that meets the contact needn't be the one that usually ends this face"], "electron_barrier_eV": 1.16, "hole_barrier_eV": 1.98, "hse06_band_gap_eV": 3.14, "interface_energy_J_per_m2": 1.8, "interface_energy_with_no_reservoir_J_per_m2": 2.51, "values_are": "means over the cells", "cells_without_a_result": 0, "barrier_standard_error_eV": 0.27, "barrier_standard_error_is": "from the 0.27 eV by which such a contact's cells usually scatter", "chemical_potentials_against_the_elements_eV": {"Si": -0.36, "C": -0.36, "Ti": -0.75, "Ni": -0.37, "Ga": -0.75}, "cells": [{"contact_face": "(111)", "contact_strains_percent": [-1.3, -1.3], "area_angstrom2": 57.4, "formula": "C56Ga16Ni35Si64Ti16", "electron_barrier_eV": 1.16, "hole_barrier_eV": 1.98, "interface_energy_J_per_m2": 1.8, "rough_electron_barrier_at_the_opposite_face_eV": 1.54, "k_mesh": [4, 4, 1], "largest_force_eV_per_angstrom": 0.091, "relaxation_settled": true, "thickest_mixed_layer_angstrom": 0.4, "contact_atoms": 67, "contact_atoms_over_3.6_angstrom_from_the_semiconductors": 44, "structure_from_the_learned_potential": {"lattice_angstrom": [[-1.538, 7.991, 0.0], [-6.152, -5.327, 0.0], [0.016, -4.438, 36.766]], "species": ["Ga", "Ga", "Ga", "Ga", "Ni", "Ni", "Ni", "Ni", "Ti", "Ti", "Ti", "Ti", "Ni", "Ni", "Ni", "Ni", "Si", "Si", "Si", "Si", "Si", "Si", "Si", "C", "C", "C", "C", "C", "C", "C", "Si", "Si", "Si", "Si", "Si", "Si", "Si", "C", "C", "C", "C", "C", "C", "C", "Si", "Si", "Si", "Si", "Si", "Si", "Si", "C", "C", "C", "C", "C", "C", "C", "Si", "Si", "Si", "Si", "Si", "Si", "Si", "C", "C", "C", "C", "C", "C", "C", "Si", "Si", "Si", "Si", "Si", "Si", "Si", "C", "C", "C", "C", "C", "C", "C", "Si", "Si", "Si", "Si", "Si", "Si", "Si", "C", "C", "C", "C", "C", "C", "C", "Si", "Si", "Si", "Si", "Si", "Si", "Si", "C", "C", "C", "C", "C", "C", "C", "Si", "Si", "Si", "Si", "Si", "Si", "Si", "C", "C", "C", "C", "C", "C", "C", "Si", "Si", "Si", "Si", "Si", "Si", "Si", "Ni", "Ni", "Ni", "Si", "Ni", "Ni", "Ni", "Ga", "Ga", "Ga", "Ga", "Ni", "Ti", "Ti", "Ti", "Ti", "Ni", "Ni", "Ni", "Ni", "Ga", "Ga", "Ga", "Ga", "Ni", "Ni", "Ni", "Ni", "Ti", "Ti", "Ti", "Ti", "Ni", "Ni", "Ni", "Ni", "Ga", "Ga", "Ga", "Ga", "Ni", "Ni", "Ni", "Ni", "Ti", "Ti", "Ti", "Ti", "Ni", "Ni", "Ni", "Ni"], "cartesian_positions_angstrom": [[-3.082, -0.006, -13.629], [-3.918, 4.048, -13.572], [-6.169, -2.754, -13.557], [-6.846, 1.353, -13.571], [-4.276, 1.886, -12.69], [-4.1, -2.003, -12.71], [-0.836, 0.106, -12.712], [-1.545, 4.433, -12.67], [-6.154, 3.544, -11.825], [-1.88, 2.017, -11.732], [-3.463, 5.946, -11.745], [-5.423, 0.018, -11.75], [-3.079, -0.002, -11.113], [-6.016, -2.166, -11.069], [-3.472, 3.634, -11.067], [-7.42, 1.188, -11.074], [-1.535, 4.437, -10.033], [-4.344, -1.291, -9.76], [-3.563, 1.746, -9.76], [-1.323, -0.456, -9.762], [-6.125, -3.826, -9.658], [-5.936, 1.942, -9.663], [-4.87, 4.544, -9.66], [-1.538, 4.437, -8.011], [-4.589, -0.909, -7.889], [-3.107, 1.762, -7.889], [-1.533, -0.858, -7.89], [-6.156, 1.787, -7.805], [-6.14, -3.557, -7.802], [-4.625, 4.429, -7.804], [-6.155, -1.764, -7.294], [-1.548, 6.203, -7.295], [-3.063, 3.546, -7.294], [-4.619, 0.864, -7.232], [-3.055, -1.77, -7.232], [-1.556, 0.9, -7.232], [-6.152, 3.55, -7.159], [-1.546, 0.892, -5.345], [-3.065, 3.548, -5.379], [-6.154, -1.766, -5.379], [-1.545, 6.207, -5.38], [-3.068, -1.772, -5.345], [-4.614, 0.878, -5.345], [-6.151, 3.551, -5.303], [-6.159, -3.542, -4.72], [-1.538, 4.439, -4.734], [-4.614, -0.892, -4.724], [-6.157, 1.763, -4.72], [-1.534, -0.888, -4.724], [-3.079, 1.777, -4.724], [-4.601, 4.44, -4.72], [-6.152, -3.552, -2.836], [-1.538, 4.44, -2.836], [-4.614, -0.888, -2.836], [-6.152, 1.776, -2.836], [-1.538, -0.888, -2.836], [-3.076, 1.776, -2.836], [-4.614, 4.44, -2.836], [-4.614, -2.664, -2.205], [-6.152, 0.0, -2.205], [-3.076, 0.0, -2.205], [-4.614, 2.664, -2.205], [0.0, 0.0, -2.205], [-1.538, 2.664, -2.205], [-3.076, 5.327, -2.205], [-4.614, -2.664, -0.312], [-6.152, 0.0, -0.312], [-3.076, 0.0, -0.312], [-4.614, 2.664, -0.312], [0.0, 0.0, -0.312], [-1.538, 2.664, -0.312], [-3.076, 5.327, -0.312], [-6.152, -3.552, 0.312], [-1.538, 4.44, 0.312], [-4.614, -0.888, 0.312], [-6.152, 1.776, 0.312], [-1.538, -0.888, 0.312], [-3.076, 1.776, 0.312], [-4.614, 4.44, 0.312], [-6.152, -3.552, 2.199], [-1.538, 4.44, 2.199], [-4.614, -0.888, 2.199], [-6.152, 1.776, 2.199], [-1.538, -0.888, 2.199], [-3.076, 1.776, 2.199], [-4.614, 4.44, 2.199], [-1.538, 0.888, 2.83], [-3.076, 3.552, 2.83], [-6.152, -1.776, 2.83], [-1.538, 6.215, 2.83], [-3.076, -1.776, 2.83], [-4.614, 0.888, 2.83], [-6.152, 3.552, 2.83], [-1.536, 0.884, 4.727], [-3.072, 3.556, 4.727], [-6.157, -1.777, 4.732], [-1.537, 6.216, 4.728], [-3.075, -1.768, 4.732], [-4.618, 0.891, 4.727], [-6.146, 3.55, 4.733], [-6.149, -3.56, 5.345], [-1.54, 4.448, 5.357], [-4.623, -0.884, 5.345], [-6.156, 1.772, 5.357], [-1.53, -0.888, 5.357], [-3.076, 1.777, 5.336], [-4.606, 4.448, 5.344], [-3.075, 1.778, 7.22], [-6.144, -3.567, 7.236], [-4.602, 4.457, 7.235], [-4.632, -0.884, 7.236], [-1.523, -0.886, 7.262], [-6.157, 1.765, 7.263], [-1.545, 4.454, 7.263], [-1.526, 2.668, 7.832], [-3.08, -0.009, 7.832], [-4.62, 2.675, 7.832], [-4.613, -2.662, 7.842], [-3.08, 5.344, 7.915], [-6.161, -0.009, 7.915], [-7.675, 2.663, 7.914], [-1.524, 2.66, 9.704], [-3.09, -0.008, 9.703], [-4.617, 2.681, 9.702], [-4.614, -2.662, 9.724], [-6.17, -0.016, 9.865], [-3.085, 5.352, 9.864], [-7.668, 2.66, 9.863], [-3.077, 1.778, 10.187], [-6.14, -3.501, 10.38], [-4.577, -0.923, 10.383], [-4.663, 4.427, 10.381], [-1.572, -0.791, 10.492], [-1.604, 4.366, 10.494], [-6.054, 1.759, 10.493], [-7.086, 3.047, 12.058], [-6.123, -0.706, 12.058], [-3.704, 5.665, 12.056], [-3.073, 1.779, 12.409], [-2.217, 3.899, 12.894], [-5.342, 1.466, 12.895], [-1.667, -0.026, 12.895], [-0.559, 2.238, 13.067], [-3.937, -0.628, 13.069], [-4.732, 3.731, 13.061], [-1.537, 6.217, 13.124], [-4.615, -2.662, 14.238], [-6.95, 3.005, 14.623], [-3.737, 5.798, 14.622], [-6.227, -0.807, 14.625], [-3.078, 1.777, 14.787], [-1.534, 6.216, 15.714], [-4.666, 3.596, 15.608], [-0.704, 2.242, 15.623], [-3.854, -0.514, 15.62], [-2.316, 3.98, 16.395], [-5.36, 1.328, 16.397], [-1.544, 0.016, 16.393], [-4.613, -2.665, 16.586], [-3.067, 1.771, 17.319], [-6.176, -0.863, 17.232], [-3.805, 5.784, 17.23], [-6.93, 3.073, 17.23], [-3.842, -0.452, 18.134], [-0.763, 2.22, 18.137], [-4.613, 3.553, 18.116], [-1.533, 6.216, 18.158], [-2.32, 4.001, 18.987], [-5.348, 1.333, 18.987], [-1.538, 0.008, 18.984], [-4.615, -2.683, 19.104], [-3.051, 1.777, 19.852], [-6.155, -0.884, 19.811], [-3.841, 5.785, 19.836], [-6.922, 3.076, 19.834], [-3.857, -0.426, 20.668], [-0.72, 2.212, 20.674], [-4.612, 3.557, 20.591], [-1.554, 6.189, 20.709], [-4.572, -2.666, 21.573], [-1.535, -0.004, 21.546], [-5.391, 1.356, 21.54], [-2.316, 3.962, 21.542], [-3.037, 1.732, 22.427], [-6.149, -0.885, 22.311], [-3.801, 5.815, 22.43], [-6.97, 3.088, 22.418]]}, "structure_relaxed_in_r2scan": {"lattice_angstrom": [[-1.538, 7.991, 0.0], [-6.152, -5.327, 0.0], [0.011, -4.431, 36.776]], "species": ["Ga", "Ga", "Ga", "Ga", "Ni", "Ni", "Ni", "Ni", "Ti", "Ti", "Ti", "Ti", "Ni", "Ni", "Ni", "Ni", "Si", "Si", "Si", "Si", "Si", "Si", "Si", "C", "C", "C", "C", "C", "C", "C", "Si", "Si", "Si", "Si", "Si", "Si", "Si", "C", "C", "C", "C", "C", "C", "C", "Si", "Si", "Si", "Si", "Si", "Si", "Si", "C", "C", "C", "C", "C", "C", "C", "Si", "Si", "Si", "Si", "Si", "Si", "Si", "C", "C", "C", "C", "C", "C", "C", "Si", "Si", "Si", "Si", "Si", "Si", "Si", "C", "C", "C", "C", "C", "C", "C", "Si", "Si", "Si", "Si", "Si", "Si", "Si", "C", "C", "C", "C", "C", "C", "C", "Si", "Si", "Si", "Si", "Si", "Si", "Si", "C", "C", "C", "C", "C", "C", "C", "Si", "Si", "Si", "Si", "Si", "Si", "Si", "C", "C", "C", "C", "C", "C", "C", "Si", "Si", "Si", "Si", "Si", "Si", "Si", "Ni", "Ni", "Ni", "Si", "Ni", "Ni", "Ni", "Ga", "Ga", "Ga", "Ga", "Ni", "Ti", "Ti", "Ti", "Ti", "Ni", "Ni", "Ni", "Ni", "Ga", "Ga", "Ga", "Ga", "Ni", "Ni", "Ni", "Ni", "Ti", "Ti", "Ti", "Ti", "Ni", "Ni", "Ni", "Ni", "Ga", "Ga", "Ga", "Ga", "Ni", "Ni", "Ni", "Ni", "Ti", "Ti", "Ti", "Ti", "Ni", "Ni", "Ni", "Ni"], "cartesian_positions_angstrom": [[-3.077, 0.002, -13.646], [-3.858, 4.021, -13.553], [-6.166, -2.676, -13.558], [-6.888, 1.33, -13.566], [-4.314, 1.874, -12.747], [-4.085, -1.991, -12.734], [-0.837, 0.122, -12.742], [-1.53, 4.449, -12.63], [-6.168, 3.561, -11.806], [-1.855, 2.0, -11.711], [-3.506, 5.904, -11.677], [-5.42, 0.09, -11.665], [-3.069, -0.016, -11.152], [-5.99, -2.157, -11.068], [-3.51, 3.572, -11.056], [-7.443, 1.238, -11.063], [-1.554, 4.433, -10.046], [-4.326, -1.295, -9.764], [-3.539, 1.698, -9.76], [-1.34, -0.442, -9.756], [-6.16, -3.804, -9.652], [-5.924, 1.949, -9.658], [-4.853, 4.539, -9.643], [-1.54, 4.437, -8.023], [-4.584, -0.91, -7.89], [-3.104, 1.754, -7.886], [-1.537, -0.853, -7.888], [-6.148, 1.793, -7.81], [-6.142, -3.56, -7.802], [-4.626, 4.431, -7.799], [-6.154, -1.761, -7.301], [-1.548, 6.207, -7.306], [-3.062, 3.541, -7.301], [-4.615, 0.866, -7.231], [-3.06, -1.768, -7.228], [-1.554, 0.896, -7.224], [-6.153, 3.551, -7.158], [-1.544, 0.891, -5.335], [-3.064, 3.547, -5.376], [-6.155, -1.765, -5.376], [-1.545, 6.206, -5.378], [-3.068, -1.774, -5.338], [-4.615, 0.879, -5.34], [-6.152, 3.551, -5.299], [-6.158, -3.541, -4.724], [-1.538, 4.439, -4.738], [-4.615, -0.891, -4.728], [-6.158, 1.764, -4.725], [-1.534, -0.889, -4.727], [-3.078, 1.777, -4.727], [-4.6, 4.438, -4.725], [-6.152, -3.552, -2.836], [-1.538, 4.44, -2.836], [-4.614, -0.888, -2.836], [-6.152, 1.776, -2.836], [-1.538, -0.888, -2.836], [-3.076, 1.776, -2.836], [-4.614, 4.44, -2.836], [-4.614, -2.664, -2.205], [-6.152, 0.0, -2.205], [-3.076, 0.0, -2.205], [-4.614, 2.664, -2.205], [0.0, 0.0, -2.205], [-1.538, 2.664, -2.205], [-3.076, 5.327, -2.205], [-4.614, -2.664, -0.312], [-6.152, 0.0, -0.312], [-3.076, 0.0, -0.312], [-4.614, 2.664, -0.312], [0.0, 0.0, -0.312], [-1.538, 2.664, -0.312], [-3.076, 5.327, -0.312], [-6.152, -3.552, 0.312], [-1.538, 4.44, 0.312], [-4.614, -0.888, 0.312], [-6.152, 1.776, 0.312], [-1.538, -0.888, 0.312], [-3.076, 1.776, 0.312], [-4.614, 4.44, 0.312], [-6.152, -3.552, 2.199], [-1.538, 4.44, 2.199], [-4.614, -0.888, 2.199], [-6.152, 1.776, 2.199], [-1.538, -0.888, 2.199], [-3.076, 1.776, 2.199], [-4.614, 4.44, 2.199], [-1.538, 0.888, 2.83], [-3.076, 3.552, 2.83], [-6.152, -1.776, 2.83], [-1.538, 6.215, 2.83], [-3.076, -1.776, 2.83], [-4.614, 0.888, 2.83], [-6.152, 3.552, 2.83], [-1.536, 0.886, 4.723], [-3.073, 3.555, 4.723], [-6.156, -1.778, 4.729], [-1.537, 6.216, 4.726], [-3.075, -1.769, 4.73], [-4.616, 0.889, 4.723], [-6.146, 3.55, 4.729], [-6.148, -3.56, 5.348], [-1.541, 4.446, 5.358], [-4.622, -0.885, 5.348], [-6.154, 1.771, 5.358], [-1.531, -0.886, 5.358], [-3.075, 1.776, 5.335], [-4.607, 4.447, 5.348], [-3.075, 1.777, 7.212], [-6.143, -3.564, 7.234], [-4.605, 4.454, 7.235], [-4.627, -0.887, 7.234], [-1.524, -0.883, 7.257], [-6.154, 1.765, 7.257], [-1.545, 4.45, 7.257], [-1.528, 2.664, 7.838], [-3.079, -0.006, 7.839], [-4.616, 2.672, 7.838], [-4.613, -2.663, 7.853], [-3.081, 5.344, 7.914], [-6.159, -0.012, 7.914], [-7.672, 2.663, 7.915], [-1.524, 2.654, 9.704], [-3.088, -0.005, 9.706], [-4.609, 2.679, 9.705], [-4.612, -2.664, 9.738], [-6.163, -0.018, 9.847], [-3.08, 5.351, 9.849], [-7.665, 2.659, 9.85], [-3.074, 1.777, 10.215], [-6.14, -3.501, 10.403], [-4.573, -0.922, 10.406], [-4.659, 4.424, 10.399], [-1.568, -0.793, 10.498], [-1.599, 4.366, 10.492], [-6.051, 1.756, 10.495], [-7.086, 3.038, 12.066], [-6.125, -0.733, 12.078], [-3.715, 5.664, 12.066], [-3.077, 1.77, 12.435], [-2.22, 3.911, 12.853], [-5.363, 1.446, 12.869], [-1.653, -0.045, 12.886], [-0.57, 2.227, 13.067], [-3.934, -0.63, 13.072], [-4.73, 3.716, 13.066], [-1.54, 6.204, 13.124], [-4.62, -2.666, 14.235], [-6.943, 2.991, 14.596], [-3.742, 5.795, 14.598], [-6.234, -0.824, 14.605], [-3.08, 1.776, 14.806], [-1.538, 6.211, 15.702], [-4.66, 3.614, 15.606], [-0.704, 2.225, 15.612], [-3.869, -0.519, 15.618], [-2.307, 3.978, 16.388], [-5.367, 1.327, 16.374], [-1.543, 0.005, 16.386], [-4.621, -2.66, 16.579], [-3.071, 1.758, 17.257], [-6.168, -0.86, 17.214], [-3.816, 5.773, 17.161], [-6.922, 3.084, 17.164], [-3.837, -0.464, 18.127], [-0.766, 2.218, 18.129], [-4.611, 3.558, 18.108], [-1.538, 6.223, 18.141], [-2.301, 4.017, 19.015], [-5.364, 1.326, 18.992], [-1.538, 0.005, 19.054], [-4.627, -2.683, 19.074], [-3.056, 1.794, 19.842], [-6.146, -0.883, 19.839], [-3.86, 5.776, 19.828], [-6.913, 3.079, 19.82], [-3.823, -0.386, 20.671], [-0.716, 2.182, 20.657], [-4.612, 3.547, 20.61], [-1.588, 6.195, 20.669], [-4.585, -2.629, 21.549], [-1.53, 0.015, 21.577], [-5.405, 1.345, 21.534], [-2.289, 3.968, 21.532], [-3.114, 1.722, 22.438], [-6.145, -0.869, 22.456], [-3.762, 5.787, 22.435], [-6.94, 3.178, 22.424]]}}], "notes_on_the_results": {"notes": ["the search could add or remove atoms at the chemical potentials given, as if from a reservoir, and the interface energy includes what that gained; had the two crystals been their only source, with pure elements left over, the same cells would give 2.51 J/m², or less if those elements reacted in turn"]}, "run_times": ["structure search with the learned potential PET-MAD (187 atoms): 623 s on 16 vCPUs (Intel Xeon).", "r²SCAN relaxation in our DFT code (187 atoms): 109 s on 16 vCPUs (AMD EPYC).", "r²SCAN single point in our DFT code (187 atoms): 2,114 s on 16 vCPUs (Intel Xeon)."]}